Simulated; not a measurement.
{"formula": "LiCuCoF6", "space_group": "P4_2nm", "property": "magnetic ground state among collinear orders", "method": {"name": "r²SCAN+U (U = 3 eV on Cu and 2.3 eV on Co)", "program": "dft", "known_error": "On oxides and halides with a U in our tests, it told rightly whether a magnet has a net moment or is an antiferromagnet in 158 of 184, missed measured ordered moments by 0.3 μB on average, and gave an order to 10 of 11 that really have none. Its competing phases and elements may have used any of our builds. Put on one zero, their energies agreed within 0.13 meV per atom in nine of ten, but about one magnetic run in fifty ended in another state."}, "notes": ["The moments are spins alone, and a site's is that within a sphere whose radius is about 0.4 of its atom's shortest bond.", "A label such as F1 counts that element's sites, in the structure's order.", "In our tests on five chlorides and bromides, the gap in r²SCAN with a U was up to 1.5 eV too narrow. We have tested no fluoride, whose gap may be several eV too narrow.", "Where Cu is beyond divalent, the gap and the moments can be false: r²SCAN with a U gave both to LaCuO₃, whose films are paramagnetic metals (Wang et al., arXiv:2504.07369, 2025)."], "caution": "Some of these results are doubtful; see the notes after them.", "values": {"magnetic_order": "antiferromagnetic", "kind_of_order_is_decided_in_this_method": true, "net_moment_μB_per_formula_unit": 0.0, "site_moments_μB": {"Cu": [0.8, -0.8], "Co": [3.11, -3.11], "F1": [0.11, -0.11], "F3": [0.13, -0.13]}, "list_of_orders": [{"order": "the ground state's order (spins opposed in none of the Co–Cu pairs at 3.09 Å, all at 3.57 Å and none of the Cu–Cu pairs at 4.53 Å)", "energy_meV_per_magnetic_atom": -16.4}, {"order": "spins opposed in half of the Co–Cu pairs at 3.09 Å, all at 3.57 Å and none of the Cu–Cu pairs at 4.53 Å", "energy_meV_per_magnetic_atom": -14.9}, {"order": "Co opposed to Cu (spins opposed in all of the Co–Cu pairs at 3.09 Å, all at 3.57 Å and none of the Cu–Cu pairs at 4.53 Å)", "energy_meV_per_magnetic_atom": -13.3}, {"order": "parallel spins", "energy_meV_per_magnetic_atom": 0}]}, "structure": {"cell": {"a": 4.533, "c": 9.339}, "sites": [["Li", "2a", 0, 0, 0], ["Cu", "2a", 0, 0, 0.3354], ["Co", "2a", 0, 0, 0.6662], ["F", "4c", 0.1989, 0.1989, 0.5107], ["F", "4c", 0.2031, 0.2031, 0.8278], ["F", "4c", 0.2116, 0.2116, 0.1676]], "relaxed_in": "r²SCAN+U (U = 3 eV on Cu and 2.3 eV on Co)", "starting_structure": "a calculated one from the Materials Project"}, "ground_state": {"method": "r²SCAN+U", "program": "dft", "energy_above_hull_meV_per_atom": 7}, "notes_on_the_results": {"notes": ["By their coarse meshes of k-points, the list's energies can be several meV off.", "Spins are parallel out to 3.09 Å, and opposed in all of the Co–Cu pairs at 3.57 Å and in none of the Co–Co pairs at 4.53 Å. The spins form alternating (100) layers, 2.3 Å apart.", "This is the lowest state found from 15 collinear starts. The list's distances and energies, per Cu or Co atom, are from rougher runs with fewer k-points, on the structure relaxed from parallel spins. With the two compared states relaxed and with the full k-points, this state lies 17.5 meV per Cu or Co atom below parallel spins. The list leaves out further states, from −12.9 up.", "The electrons with a U may settle in several states, and this is the lowest that a search found in this cell."]}}